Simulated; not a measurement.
{"formula": "Na15SnGe8P", "space_group": "Cmcm", "property": "band gap", "method": {"name": "HSE06, without phonons or spin–orbit coupling", "program": "dft", "known_error": "In our tests on 27 semiconductors to which it gave under 1 eV, HSE06 missed the measured gap by 0.2 eV on average."}, "notes": ["Coordinates of k are in the reciprocal axes of the conventional cell."], "caution": "Some of these results are doubtful; see the notes after them.", "values": {"band_gap_eV": 0.22, "gap_type": "direct", "valence_top_at": "zone-boundary point k = (1, 0, 0)", "conduction_bottom_at": "zone-boundary point k = (1, 0, 0)", "least_direct_gap_eV": 0.22, "band_gap_with_spin_orbit_eV": null}, "structure": {"cell": {"a": 17.419, "b": 12.832, "c": 11.144}, "sites": [["Na", "4c", 0, 0.431, 0.25], ["Na", "8f", 0, 0.2507, 0.5035], ["Na", "8g", 0.0831, 0.8529, 0.25], ["Na", "8g", 0.0933, 0.1035, 0.25], ["Na", "16h", 0.1314, 0.4126, 0.6169], ["Na", "16h", 0.1886, 0.1322, 0.5029], ["Sn", "4a", 0, 0, 0], ["Ge", "8g", 0.2461, 0.7429, 0.25], ["Ge", "8g", 0.2494, 0.9452, 0.25], ["Ge", "16h", 0.1471, 0.3369, 0.1369], ["P", "4c", 0, 0.655, 0.25]], "relaxed_in": "r²SCAN", "starting_structure": "a calculated one from the Materials Project"}, "ground_state": {"method": "r²SCAN", "program": "dft", "energy_above_hull_meV_per_atom": 0, "band_gap_eV": 0.22, "band_gap_with_spin_orbit_eV": 0.21, "magnetic_order": "none"}, "notes_on_the_results": {"notes": ["HSE06 with spin–orbit coupling gave no result. By the plan of the DFT code, the quick way to the hybrid's levels with spin–orbit coupling needs more memory than this cell's run had here, and no run with more gave a result. Another build or program may need far less.", "Spin–orbit coupling, which is left out, may narrow this gap, or close or invert one so narrow.", "The remaining notes are on the crystal's structure and ground state.", "The ground state's band edges weren't searched for again with spin–orbit coupling, so its gap with that may be too wide."]}, "run_times": {"this_property": ["HSE06 single point with band energies, 6 runs (50 atoms): from 52 s (4 k-points, bands at 4 k-points) to 3.8 min (8 k-points, bands at 5 k-points) on 32 vCPUs (Intel Xeon), summing to 11 min.", "HSE06+SOC single point (50 atoms, 8 k-points): 18 min on 32 vCPUs (Intel Xeon).", "The DFT code, check of an input that wasn't run, unfinished: 45 s on 32 vCPUs (Intel Xeon).", "r²SCAN+SOC single point with band energies (50 atoms, 16 k-points, with a search for the band edges over many further k-points): 83 s on 16 vCPUs (AMD EPYC).", "Together these used 16 vCPU-hours.", "Of these, the runs added for a study of the band edges with spin–orbit coupling (methods run: r²SCAN+SOC) used 22 vCPU-minutes.", "A calculation may also rest on runs that weren't added for it."]}}